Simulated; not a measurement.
{"formula": "C12H12CaN2O8", "space_group": "P2_1/c", "property": "point defect", "of": {"defect": "O vacancy", "site": ["O", "4e", 0.4643, 0.5794, 0.2809]}, "method": {"name": "r²SCAN+rVV10 supercell at one k-point, searched from several starting structures in PBEsol, corrected for its size, and set against HSE06's band edges", "program": "VASP 6.6.1, with our DFT code for the band edges and the permittivity, and pydefect 0.10.1 for the correction", "known_error": "Seven anion vacancies' levels were 0.6 eV from measured ones on average; formation energies were 0.5 eV off for Schottky and Frenkel pairs, nearly all in halides, and a like calculation of neutral oxygen vacancies was 0.8 eV off."}, "notes": ["The remaining notes are on the crystal's structure and ground state.", "The gap in r²SCAN+rVV10 is typically 20 to 30% too narrow, by our tests."], "caution": "Some of these results are doubtful; see the notes after them.", "structure": {"cell": {"a": 7.77, "b": 9.825, "c": 8.766, "beta": 94.91}, "sites": [["Ca", "2a", 0, 0, 0], ["C", "4e", 0.0897, 0.2065, 0.3138], ["C", "4e", 0.1868, 0.5147, 0.9429], ["C", "4e", 0.1997, 0.1265, 0.4317], ["C", "4e", 0.2775, 0.5825, 0.0618], ["C", "4e", 0.3117, 0.194, 0.5384], ["C", "4e", 0.4025, 0.1232, 0.6541], ["O", "4e", 0.018, 0.1435, 0.2015], ["O", "4e", 0.0753, 0.1681, 0.8372], ["O", "4e", 0.2962, 0.5661, 0.5414], ["O", "4e", 0.4643, 0.5794, 0.2809], ["N", "4e", 0.3818, 0.5131, 0.1665], ["H", "4e", 0.1031, 0.5725, 0.8611], ["H", "4e", 0.2718, 0.6913, 0.0805], ["H", "4e", 0.3266, 0.1968, 0.0331], ["H", "4e", 0.3515, 0.5767, 0.4452], ["H", "4e", 0.38, 0.5162, 0.6113], ["H", "4e", 0.4903, 0.1707, 0.7405]], "relaxed_in": "r²SCAN+rVV10", "starting_structure": "a measured one from the Crystallography Open Database"}, "values": {"host_band_gap_eV": 3.89, "stable_charges": [0], "transition_levels": [], "formation_energy_with_fermi_level_at_valence_band_top_eV": {"0": -1.53}, "formation_energy_with_fermi_level_in_mid_gap_eV": -1.53, "growth_for_these_energies": {"chemical_potentials_from_elements_at_0_K_eV": {"O": -2.55}, "in_equilibrium_with": ["the phases into which the crystal would decompose, in its place", "elemental C", "solid CaCO₃ from the Materials Project", "solid CaCO₃·6H₂O from the Materials Project", "solid (NH₄)₂CO₃·H₂O from OQMD", "solid NH₃·H₂O"]}, "opposite_growth": {"chemical_potentials_from_elements_at_0_K_eV": {"O": -2.39}, "in_equilibrium_with": ["the phases into which the crystal would decompose, in its place", "elemental C", "solid CaCO₃ from the Materials Project", "solid CaCO₃·6H₂O from the Materials Project", "solid (NH₄)₂CO₃·H₂O from OQMD", "solid (NH₄)₄(CO₃)(HCO₃)₂·H₂O from the Materials Project"], "adds_to_formation_energy_eV": 0.16}}, "ground_state": {"method": "r²SCAN+rVV10", "program": "our DFT code", "energy_above_hull_meV_per_atom": 266, "magnetic_order": "none"}, "notes_on_the_results": {"notes": ["Its formation energy is below zero at every Fermi level, so either the crystal takes up this defect in bulk, or a competing phase that would limit it isn't listed.", "Charges from +2 to −2 were calculated, in a supercell of 140 atoms whose images lie 11.2 Å apart. There, at one mean-value k-point, away from Γ, VASP relaxed nine defect structures with PBEsol, and then, with r²SCAN+rVV10, the best at each charge that the defect held. A relaxation stops, often at its first step in the second functional, once it is predicted to gain under 4 meV more in the first or 8 meV in the second, and that gain is counted. One that runs out of steps may have up to 50 meV left. The size correction (after Kumagai and Oba) uses a static permittivity of 3.4 to 5.4 by axis. Of three sites it is on the one that is lowest at a charge of 0, by 2.57 and 3.82 eV in PBEsol. Its other charges were started only there, and on another site its levels may differ. Of the four sites that O has, only three were calculated.", "Aligned by the mean electrostatic potential, HSE06's valence-band top lies 0.49 eV below r²SCAN+rVV10's, and its conduction-band bottom 0.37 eV above r²SCAN+rVV10's, whose gap is 3.02 eV with the supercell's settings. Unless it is said below, a deep level stays put while those edges move, so its depth changes by that edge's shift.", "The defect is neutral at every Fermi level, with no level in the gap.", "At a charge of 0, its nearest N (at first 1.32 Å away) moves about 0.2 Å inwards.", "By these energies the crystal can't form from H₂, N₂ and O₂ at 1000 K and 1 bar (−0.71 eV for H, −1.03 eV for N and −1.10 eV for O), so, of the growths that its competing phases allow, the one that needs the least of those gases is taken, whether or not it is the best. These energies put the crystal 266 meV per atom above its competing phases of other formulas, so it is taken as level with them, which narrows the chemical potentials' range or fixes them.", "No growth is in equilibrium with so unstable a crystal. Its own atoms' chemical potentials are on average 0.27 eV higher than those that are used, and one element's may be many times that, which would shift the formation energies, but not the levels.", "HSE06 often makes so wide a gap too narrow, by a few tenths of an eV or, in the widest, by over 2 eV, so levels may lie further from one edge or both than is given, and one just inside the true gap may be missed. The edges' error also passes into the formation energies of charged states, and of those with a shallow or localised carrier."]}, "run_times": {"this_property": ["Our DFT code, r²SCAN single point, 2 runs (70 atoms): 8 s (16 k-points) and 21 s (60 k-points) on 16 vCPUs (AMD EPYC).", "Our DFT code, r²SCAN single point with band energies, 4 runs (70 atoms): from 15 s (16 k-points, bands at 26 k-points) to 30 s (16 k-points, bands at 69 k-points) on 16 vCPUs, summing to 82 s.", "Our DFT code, HSE06 single point with band energies (70 atoms, 8 k-points, bands at 3 k-points): 2.9 min on 32 vCPUs (Intel Xeon).", "Our DFT code, r²SCAN DFPT Γ-point phonons, permittivity and Born charges with their ground state (70 atoms, 16 k-points, further k-points of its own for the field's response): 5.0 min on 16 vCPUs (Intel Xeon).", "pydefect, finite-size charge corrections, 6 runs: 2 to 3 s each on 4 vCPUs, summing to 14 s.", "Its runs, timed or not, include those on the perfect crystal, and any on an element, but not those behind its hull of competing phases."]}}